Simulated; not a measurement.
{"formula": "Ta2RhIrSn2", "space_group": "Pm", "property": "Bader charges", "method": {"name": "r²SCAN, with Bader's analysis of the density", "program": "our DFT code", "known_error": "In our tests on over 100 crystals, our DFT code's and VASP's mean charges of an element differed by 0.01 e in the median, and by about 0.3 e at most, in perchlorates, where our DFT code's match a calculation with all the electrons."}, "notes": ["Sites are numbered by element in the order of the structure's list, and are given only where an element's atoms differ by 0.05 e or more.", "A Bader charge is not an oxidation state: in a salt it's usually smaller, and in an alloy it also counts how the atoms share the space.", "Our own script averages the atoms' charges, and gives any maximum of the density on a bond between two like atoms of a non-metal or metalloid to those atoms.", "The values leave out spin–orbit coupling.", "The remaining notes are on the crystal's structure and ground state.", "In an intermetallic compound, boride, carbide or silicide of a transition metal, the gap in r²SCAN can be too wide as well as too narrow."], "values": {"mean_charges_e": {"Ta": 1.44, "Rh": -1.52, "Ir": -1.9, "Sn": 0.27}, "charges_of_unlike_sites_e": {"Ta1": 1.48, "Ta2": 1.47, "Ta3": 1.44, "Ta4": 1.38, "Ta5": 1.44, "Ta6": 1.41, "Ta7": 1.48, "Ta8": 1.44, "Sn1": 0.28, "Sn2": 0.19, "Sn3": 0.34, "Sn4": 0.27, "Sn5": 0.41, "Sn6": 0.27, "Sn7": 0.2, "Sn8": 0.19}, "mean_basin_volumes_Å3": {"Ta": 15.7, "Rh": 21.5, "Ir": 24.5, "Sn": 20.1}}, "structure": {"cell": {"a": 7.563, "b": 4.367, "c": 14.48, "beta": 100.03}, "sites": [["Ta", "1a", 0, 0, 0], ["Ta", "1a", 0.2492, 0, 0.7493], ["Ta", "1a", 0.4987, 0, 0.4987], ["Ta", "1a", 0.7495, 0, 0.2492], ["Ta", "1b", 0.0013, 0.5, 0.4998], ["Ta", "1b", 0.2507, 0.5, 0.2499], ["Ta", "1b", 0.5007, 0.5, 1], ["Ta", "1b", 0.7512, 0.5, 0.7497], ["Rh", "1a", 0.0626, 0, 0.1875], ["Rh", "1a", 0.5628, 0, 0.6868], ["Rh", "1a", 0.8124, 0, 0.4366], ["Rh", "1b", 0.563, 0.5, 0.1875], ["Ir", "1a", 0.3128, 0, 0.9373], ["Ir", "1b", 0.0624, 0.5, 0.6868], ["Ir", "1b", 0.3124, 0.5, 0.4366], ["Ir", "1b", 0.8128, 0.5, 0.9373], ["Sn", "1a", 0.1213, 0, 0.3734], ["Sn", "1a", 0.3756, 0, 0.1264], ["Sn", "1a", 0.6244, 0, 0.873], ["Sn", "1a", 0.8712, 0, 0.6229], ["Sn", "1b", 0.1256, 0.5, 0.8748], ["Sn", "1b", 0.3788, 0.5, 0.6255], ["Sn", "1b", 0.6283, 0.5, 0.3742], ["Sn", "1b", 0.876, 0.5, 0.1265]], "relaxed_in": "r²SCAN", "starting_structure": "a calculated one from the Open Quantum Materials Database"}, "ground_state": {"method": "r²SCAN", "program": "our DFT code", "energy_above_hull_meV_per_atom": 0, "magnetic_order": "none"}, "run_times": {"this_property": ["Our DFT code, r²SCAN single point with Bader charges (24 atoms, 80 k-points): 75 s on 16 vCPUs (Intel Xeon)."]}}